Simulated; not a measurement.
{"formula": "Y2IrGa8", "space_group": "P4/mmm", "property": "plasma frequency and Fermi velocity", "method": {"name": "r²SCAN", "program": "The DFT code and BoltzTraP2 26.3.1", "known_error": "In our tests on 28 metals, its plasma frequencies missed the measured ones by 13% in the median and were mostly too high, most of all in the magnets Fe and FeSn, at 1.7 and 2.6 times the measured."}, "notes": ["BoltzTraP2 interpolated the bands from 654 irreducible k-points. The sums over the Fermi surface are at 300 K, without spin–orbit coupling. The plasma frequency is Drude's, unscreened. All electrons are taken to have one mean free path λ, which isn't calculated. Correlations that make electrons heavier are left out."], "values": {"plasma_frequency_eV": 5.18, "rms_fermi_velocity_1e5_m_per_s": 7.69, "resistivity_times_mean_free_path_1e-16_ohm_m2": 14.9, "lowest_plasma_frequency_eV": 3.59, "highest_plasma_frequency_eV": 5.82, "resistivity_times_mean_free_path_along_best_axis_1e-16_ohm_m2": 12.1, "resistivity_times_mean_free_path_along_worst_axis_1e-16_ohm_m2": 27.5}, "structure": {"cell": {"a": 4.289, "c": 11.06}, "sites": [["Y", "2g", 0, 0, 0.3083], ["Ir", "1a", 0, 0, 0], ["Ga", "2e", 0, 0.5, 0.5], ["Ga", "2h", 0.5, 0.5, 0.3032], ["Ga", "4i", 0, 0.5, 0.1221]], "relaxed_in": "r²SCAN", "starting_structure": "a calculated one from the Open Quantum Materials Database"}, "ground_state": {"method": "r²SCAN", "program": "dft", "energy_above_hull_meV_per_atom": 34, "magnetic_order": "none"}, "notes_on_the_results": {"notes": ["The plasma frequency is 5.82 eV in the ab plane and 3.59 along c, with a root mean square of 5.18. On their own k-mesh, these sums have 0.32 states per eV and atom at the Fermi level.", "The resistivity times λ is 12.1 × 10⁻¹⁶ Ω m² in the ab plane and 27.5 along c, with a harmonic mean of 14.9."]}, "run_times": {"this_property": ["r²SCAN single point with band energies (11 atoms, 256 k-points, bands at 50 k-points): 20 s on 4 vCPUs (AMD EPYC).", "r²SCAN single point with band energies, 6 runs (11 atoms, 256 k-points): from 8 s (bands at 105 k-points) to 25 s (bands at 320 k-points) on 16 vCPUs (AMD EPYC), summing to 91 s.", "BoltzTraP2, band interpolation and Boltzmann transport, 4 runs (11 atoms): from 6 s (5 bands, 50 irreducible k-points) to 9 s (6 bands, 654 irreducible k-points) on 4 vCPUs (AMD EPYC), summing to 29 s.", "Together these used 28 vCPU-minutes."]}}